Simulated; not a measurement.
{"formula": "Y2NiIr2", "space_group": "C2/c", "property": "plasma frequency and Fermi velocity", "method": {"name": "r²SCAN", "program": "The DFT code and BoltzTraP2 26.3.1", "known_error": "In our tests on 28 metals, its plasma frequencies missed the measured ones by 13% in the median and were mostly too high, most of all in the magnets Fe and FeSn, at 1.7 and 2.6 times the measured."}, "notes": ["BoltzTraP2 interpolated the bands from 846 irreducible k-points. The sums over the Fermi surface are at 300 K, without spin–orbit coupling. The plasma frequency is Drude's, unscreened. All electrons are taken to have one mean free path λ, which isn't calculated. Correlations that make electrons heavier are left out."], "values": {"plasma_frequency_eV": 2.64, "rms_fermi_velocity_1e5_m_per_s": 2.78, "resistivity_times_mean_free_path_1e-16_ohm_m2": 21.1, "lowest_plasma_frequency_eV": 2.49, "highest_plasma_frequency_eV": 2.89, "resistivity_times_mean_free_path_along_best_axis_1e-16_ohm_m2": 17.3, "resistivity_times_mean_free_path_along_worst_axis_1e-16_ohm_m2": 24.1}, "structure": {"cell": {"a": 9.45, "b": 5.348, "c": 7.846, "beta": 104.81}, "sites": [["Y", "8f", 0.1485, 0.139, 0.1514], ["Ni", "4e", 0, 0.6439, 0.25], ["Ir", "8f", 0.1307, 0.3678, 0.504]], "relaxed_in": "r²SCAN", "starting_structure": "a calculated one from the Alexandria database"}, "ground_state": {"method": "r²SCAN", "program": "dft", "energy_above_hull_meV_per_atom": 86, "magnetic_order": "none"}, "notes_on_the_results": {"notes": ["The plasma frequency is 2.89 eV at 17° from a, 2.53 at 17° from the normal to the ab plane and 2.49 along b, with a root mean square of 2.64. On their own k-mesh, these sums have 0.66 states per eV and atom at the Fermi level.", "The resistivity times λ is 17.3 × 10⁻¹⁶ Ω m² at 16° from a, 23.2 along b and 24.1 at 16° from the normal to the ab plane, with a harmonic mean of 21.1."]}, "run_times": {"this_property": ["r²SCAN single point with band energies, 5 runs (10 atoms, 240 k-points): from 17 s (bands at 115 k-points) to 60 s (bands at 846 k-points) on 16 vCPUs (Intel Xeon), summing to 2.9 min.", "BoltzTraP2, band interpolation and Boltzmann transport, 3 runs (10 atoms, 8 bands): from 3 s (115 irreducible k-points) to 5 s (846 irreducible k-points) on 4 vCPUs (AMD EPYC), summing to 11 s.", "Together these used 47 vCPU-minutes."]}}